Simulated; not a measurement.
{"formula": "Ba2GeTe2Se2", "space_group": "P2_1/m", "property": "point defect", "of": {"defect": "Te vacancy", "site": ["Te", "2e", 0.6144, 0.25, 0.9112]}, "method": {"name": "r²SCAN+rVV10 supercell at one k-point, searched from several starting structures in PBEsol, corrected for its size, and set against HSE06's band edges", "program": "VASP 6.6.1, with our DFT code for the band edges and the permittivity, and pydefect 0.10.1 for the correction", "known_error": "Seven anion vacancies' levels were 0.6 eV from measured ones on average; formation energies were 0.5 eV off for Schottky and Frenkel pairs, nearly all in halides, and a like calculation of neutral oxygen vacancies was 0.8 eV off."}, "notes": ["The remaining notes are on the crystal's structure and ground state.", "Without spin–orbit coupling, a narrow gap in r²SCAN+rVV10 of a compound of Sb, Te, Hg or Tl can be too wide as well as too narrow.", "With spin–orbit coupling a gap in r²SCAN+rVV10 is usually too narrow, so it needn't be nearer the real one than the gap without."], "caution": "Some of these results are doubtful; see the notes after them.", "values": {"host_band_gap_eV": 1.55, "stable_charges": [1, 0], "further_charges_may_be_stable": true, "transition_levels": [{"charges": "+1/0", "above_valence_band_eV": 0.13, "below_conduction_band_eV": 1.43}], "formation_energy_with_fermi_level_at_valence_band_top_eV": {"+2": 1.04, "+1": 0.9, "0": 1.03}, "formation_energy_with_fermi_level_in_mid_gap_eV": 1.03, "growth_for_these_energies": {"favours_the_defect": "most", "chemical_potentials_from_elements_at_0_K_eV": {"Te": -0.29}, "in_equilibrium_with": ["elemental Ge", "solid BaSe from the Materials Project"]}, "opposite_growth": {"chemical_potentials_from_elements_at_0_K_eV": {"Te": 0.0}, "in_equilibrium_with": ["elemental Te"], "adds_to_formation_energy_eV": 0.3}, "unpaired_electrons": {"+1": 1, "0": 0}}, "structure": {"cell": {"a": 7.429, "b": 7.211, "c": 9.296, "beta": 108.36}, "sites": [["Ba", "2e", 0.219, 0.25, 0.0546], ["Ba", "2e", 0.2292, 0.25, 0.5568], ["Ge", "2e", 0.7856, 0.25, 0.1989], ["Te", "2e", 0.6062, 0.25, 0.3955], ["Te", "2e", 0.6144, 0.25, 0.9112], ["Se", "4f", 0.0039, 0.0041, 0.7458]], "relaxed_in": "r²SCAN+rVV10", "starting_structure": "a calculated one from the Materials Project"}, "ground_state": {"method": "r²SCAN+rVV10", "program": "our DFT code", "energy_above_hull_meV_per_atom": 0, "magnetic_order": "none"}, "notes_on_the_results": {"notes": ["Charges from +2 to 0 were calculated, in a supercell of 56 atoms whose images lie 12.3 Å apart. There, at one mean-value k-point, away from Γ, VASP relaxed six defect structures with PBEsol, and then, with r²SCAN+rVV10, the best at each charge that the defect held. A relaxation stops, often at its first step in the second functional, once it is predicted to gain under 4 meV more in the first or 8 meV in the second, and that gain is counted. One that runs out of steps may have up to 50 meV left. The size correction (after Kumagai and Oba) uses a static permittivity of 11.3 to 14.1 by axis. Of two sites it is on the one that is lowest at a charge of +2, by 0.08 eV in PBEsol. Its other charges were started only there, and on another site its levels may differ.", "Aligned by the mean electrostatic potential, HSE06's valence-band top lies 0.24 eV below r²SCAN+rVV10's, and its conduction-band bottom 0.19 eV above r²SCAN+rVV10's, whose gap is 1.11 eV with the supercell's settings. These values leave out spin–orbit coupling, which narrows the ground state's gap by 0.11 eV. Unless it is said below, a deep level stays put while those edges move, so its depth changes by that edge's shift.", "At a charge of +1, with one unpaired electron and 88% of the atoms' spin on one Ge, one Te and two Se, its nearest Ge (at first 2.57 Å away) moves by under 0.05 Å on average. At a charge of 0, its nearest Ge (at first 2.57 Å away) moves about 0.4 Å inwards.", "At a charge of +2 it or the atoms near it can rearrange, but the best such structure that was found misses being stable by 0.14 eV where it comes nearest: its nearest Ge (at first 2.57 Å away) moves about 0.5 Å outwards.", "No run was made at a negative charge, since the search stops where PBEsol shows no level of the defect's own for more electrons, so such a state isn't ruled out.", "With the Fermi level at the valence-band top, Se on Te's site and a distant vacancy of Se together cost 0.6 eV less, so there this vacancy may turn into such a pair.", "The level (+1/0) lies inside r²SCAN's own valence band, and would leave the gap if it moved with that edge to HSE06's."]}, "run_times": {"this_property": ["Our DFT code, r²SCAN single point (14 atoms, 24 k-points): 16 s on 4 vCPUs (AMD EPYC).", "Our DFT code, r²SCAN single point (14 atoms, 90 k-points): 15 s on 16 vCPUs (AMD EPYC).", "Our DFT code, r²SCAN single point with band energies (14 atoms, 24 k-points, bands at 75 k-points): 16 s on 16 vCPUs (AMD EPYC).", "Our DFT code, r²SCAN single point with band energies (14 atoms, 24 k-points, bands at 22 k-points): 26 s on 4 vCPUs (AMD EPYC).", "Our DFT code, HSE06 single point with band energies (14 atoms, 36 k-points, bands at 3 k-points): 3.2 min on 32 vCPUs (AMD EPYC).", "Our DFT code, r²SCAN single point with band energies (14 atoms, 40 k-points, bands at 4 k-points): 19 s on 4 vCPUs (AMD EPYC).", "Our DFT code, r²SCAN DFPT Γ-point phonons, permittivity and Born charges with their ground state (14 atoms, 60 k-points, further k-points of its own for the field's response): 3.7 min on 16 vCPUs (AMD EPYC).", "pydefect, finite-size charge corrections, 7 runs: 2 to 3 s each on 4 vCPUs, summing to 18 s.", "Its runs, timed or not, include those on the perfect crystal, and any on an element, but not those behind its hull of competing phases."]}}